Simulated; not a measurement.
{"formula": "Zn2SnO4", "space_group": "Cmmm", "property": "orbital make-up of the electronic states", "method": {"name": "r²SCAN, with Löwdin's projections of the states", "program": "our DFT code", "known_error": "In our tests on 61 crystals, our DFT code and VASP agreed within 0.05 eV on a centre and 1 point on a share nine times in ten, but another choice of orbitals often changes a share by 10 to 60% of itself, and typically moves a centre by 0.1 eV, or by 0.3 for an early metal's d and 0.7 for a metal's p."}, "notes": ["Our DFT code projects the states on free atoms' orbitals, made orthogonal by Löwdin's method, and our own script averages over energy, so counts and shares are approximate.", "A shell's centre is the mean energy of the middle 80% of its filled states, over all its element's atoms, and its marks are the means around their 10% and 90% points. Its count includes its share of the bonds, so a formally empty shell has one too.", "What a shell has below the lowest energy that is counted, as in the 2s bands of N, O and F, is left out, so its count can be short.", "In our tests against measurement (in arXiv:1505.05245 and arXiv:2007.11150), r²SCAN put the d states of Zn and Cd 1.6 to 3.2 eV too high.", "Energies are from the valence-band top, and states are counted down to −12 eV, or −17 for Zn 3d and Sn 5s. A shell may have gaps between its marks, so its centre is a mean and needn't be a level. Weight in a distant band can pull a mark far out, and the centre too.", "The shares of the highest filled and the lowest empty state are means over any states that are degenerate with them. Those within 0.3 eV can differ, since a flatter band nearby can outweigh that state.", "These states are calculated without spin–orbit coupling, which would split Sn 5p.", "The remaining notes are on the crystal's structure and ground state.", "The gap of an oxide of Zn, Cd, In or tetravalent Sn in r²SCAN is often half the real one."], "caution": "Some of these results are doubtful; see the notes after them.", "structure": {"cell": {"a": 5.701, "b": 8.912, "c": 3.222}, "sites": [["Zn", "4i", 0, 0.163, 0], ["Sn", "2c", 0.5, 0, 0.5], ["O", "4g", 0.2533, 0, 0], ["O", "4j", 0, 0.2759, 0.5]], "relaxed_in": "r²SCAN", "starting_structure": "a guess, made by putting other elements into another crystal's structure, and relaxing or resizing it with learned potentials"}, "values": {"filled_shells": {"Zn 3d": {"electrons_per_atom": 9.9, "centre_eV": -4.62, "lower_mark_eV": -5.7, "upper_mark_eV": -2.3}, "Sn 5s": {"electrons_per_atom": 0.6, "centre_eV": -6.9, "lower_mark_eV": -7.5, "upper_mark_eV": -3.7}, "Sn 5p": {"electrons_per_atom": 0.9, "centre_eV": -4.43, "lower_mark_eV": -6.1, "upper_mark_eV": -2.3}, "O 2p": {"electrons_per_atom": 5.2, "centre_eV": -2.94, "lower_mark_eV": -6.1, "upper_mark_eV": -0.7}}, "shares_within_0.3_eV_of_the_valence_band_top_percent": {"O 2p": 93, "Zn 3d": 5, "the rest": 1}, "shares_within_0.3_eV_of_the_conduction_band_bottom_percent": {"Sn 5s": 22, "O 2p": 10, "the rest": 67}, "shares_of_the_highest_filled_state_percent": {"O 2p": 94, "Zn 3d": 5, "the rest": 1}, "shares_of_the_lowest_empty_state_percent": {"Sn 5s": 23, "O 2p": 4, "the rest": 73}}, "ground_state": {"method": "r²SCAN", "program": "our DFT code", "energy_above_hull_meV_per_atom": 51, "magnetic_order": "none"}, "notes_on_the_results": {"notes": ["The rest of the states lies in shells that aren't named, such as most elements' outer s, or in no orbital, as between the atoms. At the conduction-band bottom it is so large that the named shells are a poor description. Most metals' empty p shells aren't projected on, so their neighbours' counts and shares take in part of that weight.", "The remaining notes are on the crystal's structure and ground state.", "Another structure of this formula, one from the Materials Project in space group Imma, lies 32 meV per atom below the crystal."]}, "run_times": {"this_property": ["Our DFT code, r²SCAN single point with density of states (7 atoms, 200 k-points, 2,448-point k-mesh for the density of states): 5 s on 16 vCPUs (AMD EPYC)."]}}